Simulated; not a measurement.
{"formula": "Pb5Zr4TiO15", "space_group": "Cm", "property": "point defect", "of": {"defect": "Al on Zr's site", "site": ["Zr", "2a", 0.4455, 0, 0.1115]}, "method": {"name": "r²SCAN supercell at one k-point, searched from several starting structures in PBEsol, corrected for its size, and set against HSE06's band edges", "program": "VASP 6.6.1, with our DFT code for the band edges and the permittivity, and pydefect 0.10.1 for the correction", "known_error": "Twenty-four acceptors' levels were 0.26 eV from measured ones on average, and mostly too deep; formation energies were 0.5 eV off for Schottky and Frenkel pairs, nearly all in halides, and a like calculation of neutral oxygen vacancies was 0.8 eV off."}, "notes": ["The band edges are HSE06's, by our DFT code, 4.0 eV apart. Aligned by the mean electrostatic potential, HSE06's valence-band top lies 0.44 eV below r²SCAN's, and its conduction-band bottom 0.24 eV above r²SCAN's, whose gap is 3.31 eV with the supercell's settings. These values leave out spin–orbit coupling, which narrows the ground state's gap by 0.20 eV. Unless it is said below, a deep level stays put while those edges move, so its depth changes by that edge's shift.", "Only the nearest neighbours are listed, so longer bonds may be left out.", "The remaining notes are on the crystal's structure and ground state.", "In a wide-gap oxide of Ti, V, Nb, Ta, Mo or W, the gap in r²SCAN is typically 0 to 15% below the measured edge of absorption, by our tests.", "With spin–orbit coupling a gap in r²SCAN is usually too narrow, so it needn't be nearer the real one than the gap without."], "caution": "Some of these results are doubtful; see the notes after them.", "structure": {"cell": {"a": 5.959, "b": 5.865, "c": 20.567, "beta": 90.74}, "sites": [["Pb", "2a", 0, 0, 0], ["Pb", "2a", 0.0004, 0, 0.204], ["Pb", "2a", -0.0019, 0, 0.7963], ["Pb", "2a", -0.0017, 0, 0.408], ["Pb", "2a", 0.9945, 0, 0.5936], ["Zr", "2a", 0.4425, 0, 0.704], ["Zr", "2a", 0.4457, 0, 0.315], ["Zr", "2a", 0.4443, 0, 0.9077], ["Zr", "2a", 0.4455, 0, 0.1115], ["Ti", "2a", 0.468, 0, 0.5099], ["O", "2a", 0.3956, 0, 0.6049], ["O", "2a", 0.4003, 0, 0.0126], ["O", "2a", 0.4, 0, 0.421], ["O", "2a", 0.3993, 0, 0.8088], ["O", "2a", 0.402, 0, 0.2165], ["O", "4b", 0.1554, 0.2525, 0.5147], ["O", "4b", 0.1613, 0.2368, 0.7122], ["O", "4b", 0.1637, 0.2364, 0.1196], ["O", "4b", 0.1655, 0.2375, 0.3231], ["O", "4b", 0.1624, 0.2363, 0.9157]], "relaxed_in": "r²SCAN", "starting_structure": "a calculated one from the Materials Project"}, "values": {"stable_charges": null, "transition_levels": null, "formation_energy_with_fermi_level_at_valence_band_top_eV": null, "formation_energy_with_fermi_level_in_mid_gap_eV": null}, "ground_state": {"method": "r²SCAN", "program": "our DFT code", "energy_above_hull_meV_per_atom": 34, "magnetic_order": "none"}, "notes_on_the_results": {"notes": ["Charges from +3 to −1 were calculated, in a supercell of 125 atoms whose images lie 9.3 Å apart. There, at one mean-value k-point, away from Γ, VASP relaxed 18 defect structures with PBEsol, and then, with r²SCAN, the best at each charge that the defect held. A relaxation stops, often at its first step in the second functional, once it is predicted to gain under 4 meV more in the first or 8 meV in the second, and that gain is counted. One that runs out of steps may have up to 50 meV left. The size correction (after Kumagai and Oba) uses a static permittivity of 22 to 62 by axis. Of three sites it is on the one that is lowest at a charge of −1, by 0.01 and 0.11 eV in PBEsol. Its other charges were started only there, and on another site its levels may differ. Of the four sites that Zr has, only three were calculated.", "The defect's levels aren't settled, since at a charge of 0 a run didn't finish or didn't settle.", "The study goes on without counting those runs of the defect, so none of the numbers below is settled. As the Fermi level rises through the gap, the defect's charge goes from +2 to 0, then −1. (+2/0) lies 0.36 eV above the valence-band top and 3.63 eV below the conduction-band bottom. It takes more than one electron at once (negative U), and there the charge +1 lies 0.15 eV higher. (0/−1) lies 0.48 eV above the valence-band top and 3.52 eV below the conduction-band bottom: its hole traps itself on a single O (one with 1 Al, 2 Pb and 1 Zr neighbours). That comes from the closed shell's own orbital, counted from the band edge, which avoids the self-interaction that spreads such a carrier. This level moves with that edge, so HSE06's shift is no part of its depth. A missing state could only deepen the acceptor level.", "At a charge of −1, it has 6 O at 1.90 to 2.08 Å, where Zr had 6 O at 2.03 to 2.19 Å. At a charge of +2, with one unpaired electron and 65% of the atoms' spin on two O, it has 5 O at 1.76 to 1.93 Å, where Zr had 6 O at 2.03 to 2.19 Å (of which 1 O is now 2.46 Å away), and lies 0.6 Å off the site, and one O atom has moved 1.6 Å off its site, and two O have formed a bond of 1.42 Å. At a charge of 0 the defect has the trapped hole. 74% of its orbital is on one O. The O's bond to Al, of 1.91 Å, hardly changes, its bond to Zr, of 2.35 Å, lengthens by 0.15 Å, and its 2 bonds to Pb, of 2.36 to 2.50 Å, lengthen by between 0.08 and 0.61 Å. The O moves 0.28 Å relative to those neighbours.", "Formation energy, not settled: 0.25 eV with the Fermi level in mid-gap (1.05 eV at the valence-band top and −1.74 eV at the conduction-band bottom), under the conditions of growth that favour the defect most, with chemical potentials, counted from the elements at 0 K, of −6.62 eV for Al and −9.03 eV for Zr, in equilibrium with O₂ gas at 1000 K and 1 bar, solid ZrO₂ from the Materials Project and solid Al₂O₃ from the Materials Project. Where the energy is below zero, the defect would form until it had moved the Fermi level. These energies put the crystal 34 meV per atom above its competing phases of other formulas, so it is taken as level with them, which narrows the chemical potentials' range or fixes them.", "At a charge of 0 the defect can capture an electron from the conduction-band bottom, which frees 3.52 eV. Its luminescence isn't settled, since its levels aren't, so these numbers are only for information. The atoms then move, by 10.6 amu^½ Å in mass-weighted distance, and give 1.03 eV to phonons, so the emission peaks at 2.48 eV. Of that relaxation, 0.20 eV is the correction for the cell's size, mostly for the ions' polarisation beyond it. The motion and its forces are only those within the cell. By the forces that set off that motion, the phonons' mean energy is 48 meV, and so the Huang–Rhys factor is 21. That makes the band 0.53 eV wide at half its height in the cold, and 0.61 eV at 300 K. The two states' parabolas cross 1.5 eV up, which is the classical barrier to capture without light. Any error in HSE06's gap passes into these energies.", "At a charge of 0 at least one starting structure didn't settle, or rearranged the whole cell, and is left out."]}, "run_times": {"this_property": ["Our DFT code, r²SCAN single point (25 atoms, 32 k-points): 38 s on 4 vCPUs (Intel Xeon Platinum 8259CL).", "Our DFT code, HSE06 single point with band energies (25 atoms, 25 k-points, bands at 4 k-points): 3.2 min on 16 vCPUs (AMD EPYC).", "Our DFT code, r²SCAN single point with band energies (25 atoms, 50 k-points, bands at 4 k-points): 32 s on 4 vCPUs (Intel Xeon 6975P-C).", "Our DFT code, r²SCAN DFPT Γ-point phonons, permittivity and Born charges with their ground state (25 atoms, 32 k-points, further k-points of its own for the field's response): 6.8 min on 4 vCPUs (Intel Xeon 6975P-C).", "pydefect, finite-size charge corrections, 28 runs: 2 to 11 s each on 4 vCPUs, summing to 1.8 min.", "Its runs, timed or not, include those on the perfect crystal, and any on an element, but not those behind its hull of competing phases."]}}